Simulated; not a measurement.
{"formula": "Sc5PtZn4", "space_group": "P4/mmm", "property": "Bader charges", "method": {"name": "r²SCAN, with Bader's analysis of the density", "program": "our DFT code", "known_error": "In our tests on over 100 crystals, our DFT code's and VASP's mean charges of an element differed by 0.01 e in the median, and by about 0.3 e at most, in perchlorates, where our DFT code's match a calculation with all the electrons."}, "notes": ["Sites are numbered by element in the order of the structure's list, and are given only where an element's atoms differ by 0.05 e or more.", "A Bader charge is not an oxidation state: in a salt it's usually smaller, and in an alloy it also counts how the atoms share the space.", "Our own script averages the atoms' charges, and gives any maximum of the density on a bond between two like atoms of a non-metal or metalloid to those atoms.", "Electrons between the atoms, as in an electride, count as an atom's unless the density has a maximum there.", "The values leave out spin–orbit coupling."], "structure": {"cell": {"a": 3.33, "c": 16.498}, "sites": [["Sc", "1a", 0, 0, 0], ["Sc", "2g", 0, 0, 0.2022], ["Sc", "2g", 0, 0, 0.4041], ["Pt", "1d", 0.5, 0.5, 0.5], ["Zn", "2h", 0.5, 0.5, 0.1012], ["Zn", "2h", 0.5, 0.5, 0.301]], "relaxed_in": "r²SCAN", "starting_structure": "a calculated one from the Alexandria database"}, "values": {"mean_charges_e": {"Sc": 1.5, "Pt": -1.95, "Zn": -1.38}, "charges_of_unlike_sites_e": {"Sc1": 1.45, "Sc2": 1.44, "Sc3": 1.57, "Zn1": -1.44, "Zn2": -1.33}, "mean_basin_volumes_Å3": {"Sc": 11.8, "Pt": 27.2, "Zn": 24.2}}, "ground_state": {"method": "r²SCAN", "program": "our DFT code", "energy_above_hull_meV_per_atom": 12, "magnetic_order": "none"}, "run_times": {"this_property": ["Our DFT code, r²SCAN single point with Bader charges (10 atoms, 484 k-points): 27 s on 4 vCPUs (AMD EPYC)."]}}